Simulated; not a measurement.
{"formula": "LaNiO3", "space_group": "R-3c", "property": "core-level shift in X-ray photoemission", "of": {"line": "O 1s", "reference": "IrO₂, in space group 136"}, "method": {"name": "r²SCAN without a U or spin–orbit coupling, with a core electron lifted to the Fermi level on one atom in a supercell of 40 atoms, and the valence electrons relaxed (ΔSCF). Our own script subtracts the reference crystal's result", "program": "VASP 6.6.1", "known_error": "Our only tests on magnets were ten lines of Fe, Co, Ni, NiO, Co₃Sn₂S₂, CuBi₂O₄ and VN (to which r²SCAN gives moments), of which divalent Cu's lay 1.5 eV below the measured one, and the others from 0.7 below to 0.4 above, while in ionic oxides without moments most lines were about 1 eV too high."}, "notes": ["The spins were started in the crystal's ferromagnetic order, but without its U. The reference, IrO₂, is calculated with no moments allowed, so any shift includes what the moments themselves do.", "A positive shift is a higher binding energy than the reference's. The initial-state part is from the level's depth in the ground state, and the screening part is positive where the hole is screened less well than in the reference. Satellites, vibrations and surfaces are left out.", "The level's depth is from the crystal's own cell, and the screening part from two runs of the supercell with the same settings, with the hole and without. There the hole's atom is a species of its own, and the others may have softer PAW files.", "The reference was calculated at its measured structure.", "The remaining notes are on the crystal's structure and ground state.", "r²SCAN+U can choose the wrong magnetic order, or give one to a crystal that really has none."], "caution": "Some of these results are doubtful; see the notes after them.", "values": {"binding_energy_from_the_fermi_level_eV": 528.15, "binding_energy_shift_eV": -1.85, "initial_state_part_eV": -2.08, "screening_part_eV": 0.23, "counted_from": "the Fermi level", "reference_counted_from": "the Fermi level"}, "structure": {"cell": {"a": 5.484, "c": 13.116}, "sites": [["La", "6a", 0, 0, 0.25], ["Ni", "6b", 0, 0, 0], ["O", "18e", 0.446, 0, 0.25]], "relaxed_in": "r²SCAN+U (U = 2.4 eV on Ni)", "starting_structure": "a measured one from the Crystallography Open Database"}, "ground_state": {"method": "r²SCAN+U", "program": "our DFT code", "energy_above_hull_meV_per_atom": 0, "magnetic_order": "ferromagnetic"}, "notes_on_the_results": {"notes": ["A magnetic oxide or halide that has no gap here may be a false metal, whose orbitals can rearrange throughout the supercell once the hole lowers the symmetry, and so make the hole too cheap. A cell of 10 atoms gives the same cost within 0.1 eV, which shows no sign of such a rearrangement. It doesn't tell whether the real crystal has a gap.", "The remaining notes are on the crystal's structure and ground state.", "The Ni ions lie on a symmetry axis and, by a rough count from the net moment, may have their d level partly filled, and no run started from a Jahn–Teller distortion that alternates from ion to ion. So r²SCAN+U could have missed a gap that needs such a distortion, or an order of the orbitals or charges.", "The crystal comes out as a metal with its U, which suits insulators: a U favours moments, and an order of charges or orbitals that would open a gap can be missed."]}, "run_times": {"this_property": ["VASP, r²SCAN ground state with its core levels, 2 runs: 61 s (6 atoms, 1,408 k-points) and 8.3 min (10 atoms, 9×9×9 k-mesh, spin-polarised) on 16 vCPUs (AMD EPYC).", "VASP, r²SCAN ΔSCF core-level binding energy from a ground state and a core-hole run, 3 runs: from 14 min (10 atoms, 6×6×6 k-mesh, spin-polarised) to 36 min (40 atoms, 54 k-points, spin-polarised) on 16 vCPUs, summing to 65 min.", "Together these used 20 vCPU-hours.", "Its runs, timed or not, include those on its reference."]}}